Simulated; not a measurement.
{"formula": "Ag2Ga2Se3S", "space_group": "C2", "property": "point defect", "of": {"defect": "S vacancy"}, "method": {"name": "HSE06 supercell at one k-point, with the atoms held where r²SCAN left them after a search in PBEsol, and corrected for its size", "program": "VASP 6.6.1, with our DFT code for the band gap and the permittivities, and pydefect 0.10.1 for the correction", "known_error": "Seven anion vacancies' levels were 0.5 eV from measured ones on average."}, "notes": ["Charges from +2 to −2 were calculated, in a supercell of 48 atoms whose images lie 10.9 Å apart. There, at one mean-value k-point, away from Γ, VASP relaxed 13 defect structures with PBEsol, and then, with r²SCAN, the best at each charge that the defect held. A relaxation stops, often at its first step in the second functional, once it is predicted to gain under 4 meV more in the first or 8 meV in the second, and that gain is counted. One that runs out of steps may have up to 50 meV left. The size correction (after Kumagai and Oba) uses a static permittivity of 10.1 to 10.4 by axis.", "Only the nearest neighbours are listed, so longer bonds may be left out.", "The remaining notes are on the crystal's structure and ground state.", "r²SCAN puts Cu's and Ag's filled d levels too high, so such a compound's gap is typically 0.6 to 1.1 eV too narrow, and can close."], "values": {"host_band_gap_eV": 1.64, "stable_charges": [2, 0, -1], "transition_levels": [{"charges": "+2/0", "above_valence_band_eV": 0.64, "below_conduction_band_eV": 1.01}, {"charges": "0/-1", "above_valence_band_eV": 1.49, "below_conduction_band_eV": 0.15}]}, "structure": {"cell": {"a": 12.29, "b": 6.011, "c": 5.883, "beta": 118.43}, "sites": [["Ag", "4c", 0.1139, 0, 0.8276], ["Ga", "4c", 0.1246, 0.4961, 0.3764], ["Se", "2a", 0, 0.7206, 0], ["Se", "4c", 0.2429, 0.2359, 0.2699], ["S", "2b", 0, 0.3002, 0.5]], "relaxed_in": "r²SCAN", "starting_structure": "a calculated one from the Materials Project"}, "ground_state": {"method": "r²SCAN", "program": "our DFT code", "energy_above_hull_meV_per_atom": 2, "magnetic_order": "none"}, "notes_on_the_results": {"notes": ["VASP then ran HSE06 on five of the defect's structures and on the perfect cell, with the atoms held. Those are the states that were stable in r²SCAN or might become so, and the hybrid hasn't tested any other charge. The valence-band top is the perfect cell's highest level, moved by r²SCAN's step from its k-point to the true top, and the gap of 1.6 eV is HSE06's by our DFT code.", "As the Fermi level rises through the gap, the defect's charge goes from +2 to 0, then −1. (+2/0) lies 0.64 eV above the valence-band top and 1.01 eV below the conduction-band bottom. It takes more than one electron at once (negative U), and there the charge +1 lies 0.91 eV higher. (0/−1) lies 1.49 eV above the valence-band top and 0.15 eV below the conduction-band bottom.", "Counting from the valence-band top, the study from r²SCAN's energies, in the same gap, has (+2/0) at 0.52 eV; (0/−1) at 1.44 eV.", "At a charge of +2, its 2 nearest Ga (at first 2.31 Å away) move about 0.85 Å outwards, and its 2 nearest Ag (at first 2.52 Å away) move about 0.85 Å outwards. At a charge of 0, one Ag atom nearby moves 1.1 Å towards the site, and then has 1 Ag at 2.72 Å, 2 Se at 2.74 to 2.90 Å and 2 Ga at 2.83 to 2.88 Å, while one other Ag atom moves 1.0 Å towards the site. At a charge of −1, with one unpaired electron and 60% of the atoms' spin on two Ga and two Se, one Ag atom nearby moves 1.0 Å towards the site, and then has 1 Ag at 2.72 Å, 2 Ga at 2.74 to 2.87 Å and 2 Se at 2.75 to 2.93 Å, while one other Ag atom moves 1.0 Å towards the site."]}, "run_times": {"this_property": ["Our DFT code, r²SCAN single point (8 atoms, 60 k-points): 11 s on 4 vCPUs (AMD EPYC).", "Our DFT code, HSE06 single point with band energies (8 atoms, 75 k-points, bands at 1 k-point): 1.7 min on 16 vCPUs (AMD EPYC).", "Our DFT code, r²SCAN single point with band energies (8 atoms, 5×5×5 k-mesh, bands at 4 k-points): 20 s on 4 vCPUs (AMD EPYC).", "Our DFT code, r²SCAN DFPT Γ-point phonons, permittivity and Born charges with their ground state (8 atoms, 135 k-points, 594-point k-mesh for the density and further k-points of its own for the field's response): 5.2 min on 16 vCPUs (AMD EPYC).", "pydefect, finite-size charge corrections, 21 runs: 2 to 3 s each on 4 vCPUs, summing to 49 s.", "Its runs, timed or not, include those on the perfect crystal, and the semilocal search for the defect's structures."]}}